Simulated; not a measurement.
{"formula": "Co2FeSnO6", "space_group": "R3", "property": "Mössbauer parameters", "of": {"nucleus": "119Sn"}, "method": {"name": "r²SCAN", "program": "dft", "known_error": "In our tests its isomer shifts missed 27 measured ones by 0.12 mm/s on average, and its splittings were typically a quarter off, and too large for tin(II)."}, "notes": ["The parameters are for atoms at rest. Velocities are for the γ ray of 23.87 keV. They are calculated without the U, on the structure and in the magnetic order that r²SCAN+U gave. The splitting has the sign of eQVzz, for the excited level's tabulated quadrupole moment Q of −132 mb (Stone, IAEA, INDC(NDS)-0833, 2021).", "The hyperfine field rests on the calculated magnetic order, leaves out its orbital and dipolar parts, and isn't given as a value. At Sb in Pd₂MnSb it was 15% too large (Phys. Rev. C 13, OSTI 7362589).", "The isomer shift is against CaSnO₃ or SnO₂, from the density at the nucleus by a straight line that is fitted to the measured shifts of 27 sites. How well it ranks similar crystals hasn't been tested.", "Spin–orbit coupling is left out, which can move the gradients at and beside Sn. In our tests it moved some heavy elements' by next to nothing, and Bi's in Bi₂Se₃ by over half.", "The gradients are those of the magnetic state, whose order, uneven filling of the orbitals or slight distortion can give a site a gradient or an asymmetry that the structure's symmetry forbids.", "The remaining notes are on the crystal's structure and ground state.", "In our tests on oxides, the gap in r²SCAN with a U missed measured ones by 0.5 eV on average, and was about as often too wide as too narrow.", "r²SCAN+U can choose the wrong magnetic order, or give one to a crystal that really has none."], "caution": "The crystal's structure or ground state is in some doubt; see the notes after the results.", "values": {"sites": {"Sn": {"isomer_shift_mm_per_s": 0.34, "quadrupole_splitting_mm_per_s": -0.36, "Vzz_1e21_V_per_m2": 4.39, "asymmetry": 0, "Vzz_axis": "along c", "contact_hyperfine_field_T": null}}}, "structure": {"cell": {"a": 5.094, "c": 13.772}, "sites": [["Co", "3a", 0, 0, 0], ["Co", "3a", 0, 0, 0.4843], ["Fe", "3a", 0, 0, 0.6951], ["Sn", "3a", 0, 0, 0.2019], ["O", "9b", 0.0125, 0.3677, 0.2622], ["O", "9b", 0.0435, 0.6731, 0.7565]], "relaxed_in": "r²SCAN+U (U = 2.3 eV on Co and 2.5 eV on Fe)", "starting_structure": "a calculated one from the Alexandria database"}, "ground_state": {"method": "r²SCAN+U", "program": "dft", "energy_above_hull_meV_per_atom": 84, "magnetic_order": "ferrimagnetic"}, "notes_on_the_results": {"notes": ["At Sn the calculation gives a contact hyperfine field of +7.1 T, counted as positive along the crystal's net spin moment.", "By Löwdin's projections, Sn's valence shell holds 0.87 s and 1.51 p electrons, of which the p orbital along the axis of Vzz holds 0.50 electrons, and the two across it 0.50 each on average. These counts move charge from anions to cations, so they compare only between sites with like neighbours, and to about 0.03 electron. In our tests an imbalance of under 0.2 electron followed the gradient poorly. In a few test crystals an s electron was worth about +3.6 mm/s of shift, and a p electron −0.4.", "The remaining notes are on the crystal's structure and ground state.", "The electrons with a U may settle in several states, and this is the lowest that a search found in this cell."]}, "run_times": {"this_property": ["r²SCAN single point (10 atoms, 98 k-points, spin-polarised): 30 s on 4 vCPUs (AMD EPYC).", "r²SCAN single point, 2 runs (10 atoms, 432 k-points, spin-polarised): 23 to 27 s each on 16 vCPUs (AMD EPYC).", "r²SCAN single point with electric field gradients (10 atoms, 432 k-points, spin-polarised): 29 s on 16 vCPUs (AMD EPYC).", "Together these used 23 vCPU-minutes."]}}